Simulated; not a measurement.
{"material": "amorphous Nb₅₄Ti₄₆ oxide", "family": "optical oxide films and glasses", "design": {"base": "Ti", "second": "Nb", "second_percent": 54, "third": null, "third_percent": 0, "fourth": null, "fourth_percent": 0}, "nominal_atomic_percent": {"Nb": 16.51, "O": 69.42, "Ti": 14.07}, "method": "One cell of this glass, which learned potentials quenched from the melt and DFT then relaxed. One cell's values scatter about the glass's. Springs kept the hot anions from pairing. So fast a quench leaves more disorder than a real glass has, and the composition may really crystallise or unmix. VASP then calculated the cells in r²SCAN+rVV10 at one k-point, without spin. A cell counts as relaxed if no force is over 0.15 eV/Å. A learned potential proposes how the ions follow a strain or a field, and directions in which it slides are pinned. That can leave one cell's modulus a fifth too high. The moduli are Voigt's averages, an upper bound. Neighbours are counted within 1.32 times the cation's usual distance to its three nearest anions, and their means are over the cations. The mean bond length averages each kind of bond's median. The formation energy is from the elements' crystals and molecules, whose runs had their own cutoff and k-meshes, with no correction. The electrons' responses are plain r²SCAN's. The spectrum is of independent electrons on a finer mesh, with the empty bands raised by HSE06's shift. Tauc's line is fitted where α is 30,000 to 200,000 per cm, and no gap is given where it ends well below the cells' lowest transitions. The index is at 633 nm, from ε∞ in a finite field, with that spectrum's dispersion.", "check_against_measurements": {"summary": "Against measurements on dense films and bulk glasses of oxides and oxynitrides, this method's mean error, and its root-mean-square error in a change, were: density 1% low and 5% (45 cases); Young's modulus 18% low and 21% (29 cases); index 1% high and 3% (34 cases); dielectric constant κ 3% low and 37% (76 cases); Tauc gap 13% low and 23% (31 cases, and 1 with no value). Over amorphous materials of all sorts, they were 1% high and 2% for 50 bond lengths, and 1% high and 13% for 53 coordination numbers. No formation energy or thermal conductivity was compared.", "properties": {"density": {"bar": "met", "least_change_taken_as_resolved": "12%"}, "Young's modulus": {"bar": "missed, with an error in a change of 21% (23% among films), against a bar of 11% and 64% for predicting no change", "least_change_taken_as_resolved": "26%"}, "refractive index": {"bar": "missed, with an error in a change of 4.1% among films, against a bar of 3.5% and 19% for predicting no change", "least_change_taken_as_resolved": "7%"}, "dielectric constant κ": {"bar": "missed, with an error in a change of 37% (45% among films), against a bar of 15% and 90% for predicting no change", "least_change_taken_as_resolved": "57%"}, "Tauc gap": {"bar": "missed, with an error in a change of 23%, against a bar of 9% and 39% for predicting no change", "least_change_taken_as_resolved": "26%"}, "mean bond length": {"bar": "missed, with an error in a change of 2.7% among films, against a bar of 2% and 22% for predicting no change", "least_change_taken_as_resolved": "4%"}, "mean coordination number": {"bar": "missed, with an error in a change of 13% (15% among films), against a bar of 10% and 69% for predicting no change", "least_change_taken_as_resolved": "17%"}}}, "atoms_in_the_cell": {"Nb": 16, "O": 68, "Ti": 14}, "density_g_per_cm3": 4.414, "youngs_modulus_gpa": 103.749, "mean_coordination": 5.767, "mean_bond_length_angstrom": 1.969, "formation_energy_ev_per_atom": -3.044, "static_dielectric_constant": 27.248, "refractive_index": 2.33, "tauc_gap_ev": 4.183, "bulk_modulus_gpa": 70.128, "shear_modulus_gpa": 41.386, "electronic_dielectric_constant": 5.123, "hse06_gap_between_levels_at_gamma_ev": 4.128, "failures": [], "structure_from_the_learned_potential": {"cubic_cell_side_angstrom": 10.737, "positions_angstrom": {"Nb": [[3.911, 5.235, 4.804], [3.614, 2.421, 0.364], [5.586, 0.663, 4.923], [9.114, 2.484, 4.912], [7.139, 1.56, 0.028], [0.639, 5.856, 2.559], [9.08, 7.353, 8.96], [8.173, 0.069, 2.991], [5.853, 5.118, 10.0], [4.025, 7.738, 7.828], [2.518, 10.423, 4.691], [5.466, 7.314, 2.531], [7.263, 8.198, 5.902], [1.22, 10.584, 1.522], [3.525, 0.51, 8.081], [8.888, 0.227, 8.15]], "O": [[9.172, 7.746, 0.261], [7.453, 8.395, 9.333], [7.323, 1.519, 4.487], [5.648, 4.7, 5.023], [7.5, 5.9, 10.473], [3.763, 0.138, 6.039], [9.374, 5.089, 1.304], [7.977, 6.537, 5.078], [2.957, 3.631, 4.71], [0.817, 5.78, 6.853], [0.35, 3.349, 8.037], [5.309, 1.724, 1.081], [6.141, 9.912, 5.678], [3.475, 6.436, 6.2], [2.077, 2.256, 10.062], [4.273, 4.062, 10.519], [7.007, 5.785, 2.708], [4.501, 1.444, 9.317], [6.992, 7.991, 1.504], [0.999, 9.23, 0.283], [9.886, 7.003, 2.812], [4.109, 0.459, 3.613], [8.169, 9.815, 6.965], [8.928, 9.872, 1.652], [0.292, 2.76, 5.199], [9.313, 5.366, 8.871], [1.848, 6.278, 1.198], [2.946, 7.894, 9.722], [6.0, 7.849, 4.168], [8.814, 3.938, 3.783], [1.678, 1.072, 3.325], [0.245, 1.187, 0.826], [6.242, 10.375, 0.435], [1.582, 6.157, 4.135], [6.286, 10.501, 3.077], [4.423, 8.815, 1.949], [2.358, 1.801, 7.239], [0.706, 9.554, 3.151], [7.888, 3.636, 6.057], [9.327, 1.468, 6.626], [9.696, 0.868, 3.88], [2.131, 8.165, 7.405], [0.868, 10.708, 5.69], [9.047, 2.509, 10.207], [3.063, 0.328, 1.11], [0.591, 3.996, 2.733], [8.359, 0.081, 10.04], [6.914, 3.521, 10.664], [4.89, 6.302, 0.656], [10.696, 0.953, 8.557], [5.817, 7.607, 6.838], [0.137, 4.146, 10.35], [7.904, 1.562, 1.667], [8.522, 7.408, 7.22], [7.339, 1.603, 8.433], [10.062, 9.188, 8.672], [2.928, 3.015, 2.001], [4.733, 6.355, 8.919], [5.454, 2.026, 6.318], [8.514, 9.344, 4.377], [4.11, 6.021, 3.165], [0.005, 8.116, 5.503], [6.136, 4.301, 8.264], [0.351, 7.045, 9.215], [2.672, 8.662, 4.722], [2.166, 10.366, 8.906], [4.526, 9.475, 8.116], [2.297, 5.285, 9.275]], "Ti": [[8.889, 4.358, 10.442], [7.753, 9.157, 0.18], [1.139, 8.784, 9.202], [0.228, 2.358, 9.922], [6.707, 2.912, 7.282], [1.805, 2.87, 3.478], [1.48, 7.114, 5.899], [8.483, 6.666, 1.646], [4.853, 10.583, 1.765], [10.372, 9.623, 4.643], [0.596, 1.936, 6.935], [7.433, 5.04, 4.414], [3.147, 6.297, 10.547], [0.631, 5.17, 8.631]]}}, "structure_relaxed_by_dft": {"cubic_cell_side_angstrom": 10.687, "positions_angstrom": {"Nb": [[3.873, 5.209, 4.758], [3.589, 2.444, 0.368], [5.54, 0.675, 4.908], [9.058, 2.492, 4.901], [7.094, 1.563, 0.008], [0.596, 5.792, 2.521], [8.985, 7.237, 8.962], [8.132, 0.087, 2.956], [5.854, 5.13, 9.972], [3.99, 7.689, 7.784], [2.478, 10.335, 4.673], [5.44, 7.291, 2.507], [7.246, 8.164, 5.868], [1.157, 10.534, 1.539], [3.524, 0.516, 8.078], [8.878, 0.184, 8.112]], "O": [[9.155, 7.771, 0.279], [7.406, 8.42, 9.285], [7.283, 1.548, 4.459], [5.616, 4.697, 4.986], [7.553, 5.944, 10.35], [3.724, 0.136, 6.025], [9.417, 5.152, 1.305], [7.98, 6.524, 5.03], [2.961, 3.579, 4.704], [0.785, 5.705, 6.774], [0.346, 3.283, 8.005], [5.265, 1.753, 1.106], [6.154, 9.912, 5.685], [3.449, 6.394, 6.171], [2.093, 2.208, 9.965], [4.223, 4.123, 10.489], [6.982, 5.773, 2.658], [4.538, 1.444, 9.312], [6.999, 8.023, 1.544], [0.988, 9.166, 0.313], [9.859, 7.022, 2.843], [4.05, 0.402, 3.604], [8.302, 9.726, 6.813], [8.993, 9.903, 1.635], [0.305, 2.742, 5.163], [9.271, 5.233, 8.789], [1.834, 6.182, 1.177], [2.919, 7.805, 9.672], [5.969, 7.821, 4.156], [8.751, 3.928, 3.736], [1.649, 1.055, 3.323], [0.243, 1.212, 0.815], [6.218, 10.356, 0.44], [1.574, 6.085, 4.105], [6.238, 10.511, 3.064], [4.393, 8.778, 1.922], [2.363, 1.791, 7.212], [0.711, 9.519, 3.234], [7.865, 3.662, 6.04], [9.256, 1.489, 6.605], [9.636, 0.858, 3.888], [2.086, 8.107, 7.376], [0.855, 10.677, 5.729], [9.004, 2.501, 10.116], [3.006, 0.331, 1.106], [0.536, 3.934, 2.722], [8.346, 0.099, 10.01], [6.896, 3.561, 10.639], [4.929, 6.327, 0.629], [10.658, 0.886, 8.494], [5.781, 7.595, 6.786], [0.169, 4.112, 10.322], [7.873, 1.605, 1.636], [8.43, 7.297, 7.234], [7.307, 1.568, 8.397], [9.996, 9.11, 8.674], [2.873, 3.004, 1.99], [4.745, 6.319, 8.851], [5.416, 2.039, 6.304], [8.44, 9.273, 4.281], [4.085, 5.984, 3.107], [10.647, 8.073, 5.532], [6.093, 4.265, 8.242], [0.305, 6.961, 9.163], [2.653, 8.568, 4.737], [2.157, 10.295, 8.88], [4.49, 9.436, 8.084], [2.304, 5.238, 9.165]], "Ti": [[8.888, 4.341, 10.409], [7.749, 9.151, 0.176], [1.118, 8.725, 9.169], [0.24, 2.346, 9.857], [6.69, 2.905, 7.257], [1.761, 2.848, 3.497], [1.452, 7.065, 5.846], [8.47, 6.706, 1.676], [4.797, 10.553, 1.755], [10.264, 9.579, 4.686], [0.607, 1.868, 6.871], [7.392, 5.034, 4.373], [3.126, 6.2, 10.484], [0.623, 5.112, 8.531]]}}, "run_times": ["melt and quench on the learned potential PET-MAD-S 1.6 (with VASP's single points, to correct its pressure), 6 runs (98 to 102 atoms): 5,476 to 7,797 s each on 4 vCPUs (AMD EPYC, Intel Xeon).", "r²SCAN+rVV10 relaxation in VASP, 6 runs (98 to 102 atoms): 540 to 2,564 s each on 16 vCPUs (AMD EPYC, Intel Xeon).", "r²SCAN response to a field in VASP, 4 runs (98 atoms): 2,027 to 3,340 s each on 16 vCPUs (AMD EPYC).", "r²SCAN+rVV10 force constants in VASP, 4 runs (98 atoms): 759 to 952 s each on 16 vCPUs (AMD EPYC).", "r²SCAN+rVV10 elastic constants in VASP, 6 runs (98 to 102 atoms): 1,088 to 1,974 s each on 16 vCPUs (AMD EPYC).", "HSE06 levels in VASP, 4 runs (98 atoms): 229 to 418 s each on 16 vCPUs (AMD EPYC, Intel Xeon).", "r²SCAN optical spectrum in VASP, 4 runs (98 atoms): 563 to 1,030 s each on 16 vCPUs (AMD EPYC, Intel Xeon)."]}